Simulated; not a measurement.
{"formula": "Ba5Bi4", "space_group": "Cmce", "property": "Bader charges", "method": {"name": "r²SCAN+rVV10, with Bader's analysis of the density", "program": "our DFT code", "known_error": "In our tests on over 100 crystals, our DFT code's and VASP's mean charges of an element differed by 0.01 e in the median, and by about 0.3 e at most, in perchlorates, where our DFT code's match a calculation with all the electrons."}, "notes": ["Sites are numbered by element in the order of the structure's list, and are given only where an element's atoms differ by 0.05 e or more.", "A Bader charge is not an oxidation state: in a salt it's usually smaller, and in an alloy it also counts how the atoms share the space.", "Our own script averages the atoms' charges, and gives any maximum of the density on a bond between two like atoms of a non-metal or metalloid to those atoms.", "The values leave out spin–orbit coupling.", "The remaining notes are on the crystal's structure and ground state.", "The ground state's two gaps alone don't show whether spin–orbit coupling has inverted the bands.", "Without spin–orbit coupling, the gap in r²SCAN+rVV10 of a compound of Pb, Bi or Po can be far wider than the real one, as it is in PbTe and Bi₂Te₃.", "With spin–orbit coupling a gap in r²SCAN+rVV10 is usually too narrow, unless the bands are inverted, so it needn't be nearer the real one than the gap without."], "structure": {"cell": {"a": 18.035, "b": 9.2, "c": 9.244}, "sites": [["Ba", "4a", 0, 0, 0], ["Ba", "16g", 0.146, 0.1689, 0.335], ["Bi", "8d", 0.199, 0, 0], ["Bi", "8f", 0, 0.1175, 0.6176]], "relaxed_in": "r²SCAN+rVV10", "starting_structure": "a calculated one from the Open Quantum Materials Database"}, "values": {"mean_charges_e": {"Ba": 1.24, "Bi": -1.55}, "charges_of_unlike_sites_e": {"Bi1": -1.8, "Bi2": -1.3}, "mean_basin_volumes_Å3": {"Ba": 31.8, "Bi": 56.1}}, "ground_state": {"method": "r²SCAN+rVV10", "program": "our DFT code", "energy_above_hull_meV_per_atom": 0, "magnetic_order": "none"}, "notes_on_the_results": {"notes": ["The remaining notes are on the crystal's structure and ground state.", "The crystal's relaxation began in space group P2_1/c with 18 atoms in the primitive cell, and ended within 0.03 Å of the higher symmetry of space group Cmce."]}, "run_times": {"this_property": ["Our DFT code, r²SCAN+rVV10 single point with Bader charges (18 atoms, 48 k-points): 17 s on 16 vCPUs (AMD EPYC)."]}}